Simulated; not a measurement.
{"formula": "Sr3CaH4Br4", "space_group": "P4mm", "property": "electric field gradients and quadrupole couplings", "method": {"name": "r²SCAN+rVV10", "program": "dft", "known_error": "In our tests on 74 crystals, 83 quadrupole couplings of various elements lay typically 10% from the measured ones, and within 25% four times in five, though small ones can be far off."}, "notes": ["The gradients are for atoms at rest. Vzz is the tensor's principal value of largest size. A coupling is the size of eQVzz/h, for the isotope's tabulated quadrupole moment Q (Stone, IAEA, INDC(NDS)-0833, 2021). A site's number counts its element's sites in the structure's order.", "Our tests had no ²H.", "The remaining notes are on the crystal's structure and ground state.", "The gap in r²SCAN+rVV10 is typically 20 to 30% too narrow, by our tests."], "caution": "The crystal's structure or ground state is in some doubt; see the notes after the results.", "structure": {"cell": {"a": 4.137, "c": 14.478}, "sites": [["Sr", "1a", 0, 0, 0], ["Sr", "1a", 0, 0, 0.4887], ["Sr", "1b", 0.5, 0.5, 0.6799], ["Ca", "1b", 0.5, 0.5, 0.179], ["H", "2c", 0.5, 0, 0.0942], ["H", "2c", 0.5, 0, 0.5845], ["Br", "1a", 0, 0, 0.2567], ["Br", "1a", 0, 0, 0.7628], ["Br", "1b", 0.5, 0.5, 0.4066], ["Br", "1b", 0.5, 0.5, 0.9172]], "relaxed_in": "r²SCAN+rVV10", "starting_structure": "a calculated one, made by putting other elements into a structure from the Materials Project or the Crystallography Open Database and relaxing it with the learned potential PET-OMat"}, "values": {"sites": {"Sr1": {"Vzz_1e21_V_per_m2": 2.39, "asymmetry": 0.0, "isotope": "87Sr", "quadrupole_coupling_size_MHz": 17.6, "highest_NQR_line_MHz": 2.93}, "Sr2": {"Vzz_1e21_V_per_m2": 1.81, "asymmetry": 0.0, "isotope": "87Sr", "quadrupole_coupling_size_MHz": 13.3, "highest_NQR_line_MHz": 2.22}, "Sr3": {"Vzz_1e21_V_per_m2": 2.34, "asymmetry": 0.0, "isotope": "87Sr", "quadrupole_coupling_size_MHz": 17.3, "highest_NQR_line_MHz": 2.88}, "Ca": {"Vzz_1e21_V_per_m2": 1.13, "asymmetry": 0.0, "isotope": "43Ca", "quadrupole_coupling_size_MHz": 1.11, "highest_NQR_line_MHz": 0.238}, "H1": {"Vzz_1e21_V_per_m2": -0.031, "asymmetry": 0.1, "isotope": "2H", "quadrupole_coupling_size_MHz": 0.0021, "highest_NQR_line_MHz": 0.0016}, "H2": {"Vzz_1e21_V_per_m2": -0.007, "asymmetry": 0.76, "isotope": "2H", "quadrupole_coupling_size_MHz": 0.0005, "highest_NQR_line_MHz": 0.0004}, "Br1": {"Vzz_1e21_V_per_m2": -3.43, "asymmetry": 0.0, "Vzz_axis": "along c (towards a neighbouring Sr)", "isotope": "79Br", "quadrupole_coupling_size_MHz": 25.6, "highest_NQR_line_MHz": 12.8}, "Br2": {"Vzz_1e21_V_per_m2": -1.66, "asymmetry": 0.0, "Vzz_axis": "along c (towards a neighbouring Sr)", "isotope": "79Br", "quadrupole_coupling_size_MHz": 12.4, "highest_NQR_line_MHz": 6.21}, "Br3": {"Vzz_1e21_V_per_m2": -0.29, "asymmetry": 0.0, "Vzz_axis": "along c (towards a neighbouring Ca)", "isotope": "79Br", "quadrupole_coupling_size_MHz": 2.18, "highest_NQR_line_MHz": 1.09}, "Br4": {"Vzz_1e21_V_per_m2": -1.36, "asymmetry": 0.0, "Vzz_axis": "along c (towards a neighbouring Sr)", "isotope": "79Br", "quadrupole_coupling_size_MHz": 10.1, "highest_NQR_line_MHz": 5.06}}}, "ground_state": {"method": "r²SCAN+rVV10", "program": "dft", "energy_above_hull_meV_per_atom": 11, "magnetic_order": "none"}, "notes_on_the_results": {"notes": ["By Löwdin's projections, Br1's p orbital along the axis of Vzz holds 1.82 electrons, and the two across it 1.82 each on average; Br2's p orbital along the axis of Vzz holds 1.80 electrons, and the two across it 1.79 each on average; Br4's p orbital along the axis of Vzz holds 1.80 electrons, and the two across it 1.79 each on average. These counts move charge from anions to cations, so they compare only between sites with like neighbours, and to about 0.03 electron. In our tests an imbalance of under 0.2 electron followed the gradient poorly.", "The remaining notes are on the crystal's structure and ground state.", "The crystal's strongest bonds, judged by their lengths, formed layers before its relaxation, and now form a three-dimensional network."]}, "run_times": {"this_property": ["r²SCAN+rVV10 single point with electric field gradients (12 atoms, 243 k-points): 22 s on 4 vCPUs (Intel Xeon).", "r²SCAN+rVV10 single point (12 atoms, 243 k-points): 10 s on 4 vCPUs (AMD EPYC).", "Together these used 2.1 vCPU-minutes."]}}